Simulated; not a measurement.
{"reaction": "GeCl2(PH3) → GeCl2 + PH3", "what": "Loss of PH3 from dichloro(phosphine)germanium as a neutral molecule, in the gas", "ligands": {"PH3": "phosphine"}, "about": "Each species is calculated as one uncharged molecule in vacuum, in its lowest form found, whatever its form in a real solid, liquid or vapour. Molecules are chosen to fill series, and some have never been made.", "series": ["Loss of PH3 from MCl2(PH3) as a neutral molecule, in the gas", "Loss of L from GeCl2L as a neutral molecule, in the gas"], "method": {"program": "The DFT code, in Gaussian basis sets, with all electrons and scalar relativity (X2C).", "structures": "Shapes, conformers and spins were searched with the learned potential OrbMol-v2. The lowest few of each spin were then relaxed in PBE0-D3(BJ), which also gave the harmonic vibrations. That used x2c-TZVPPall on C and H, and the energies' basis on other atoms.", "energies": "Single points on those structures, each with a search for lower electronic states, in x2c-TZVPPall (quadruple zeta from K on) with added diffuse functions, and with no counterpoise correction. Open shells are unrestricted, and so is a singlet where that lowers it. Each species has the spin that is lowest in ωB97M-V, which is the main method. ωB97M(2) is a double hybrid.", "CCSD(T)": "On restricted Hartree–Fock orbitals, in x2c-TZVPPall, plus MP2's change on going to x2c-QZVPPall with added diffuse functions. Hf to Hg instead have cc-pwCVTZ-PP and cc-pwCVQZ-PP, with core potentials. The valence is correlated, with any shells just under it, and the rest is frozen. It isn't extrapolated to a complete basis.", "thermal_terms": "An ideal gas at 1 bar, of rigid rotors with PBE0-D3(BJ)'s unscaled harmonic vibrations. The entropy of modes under about 100 cm⁻¹ is damped by Grimme's formula. Only one conformer counts, so entropies and free energies of floppy molecules are rough. All the methods share these terms, and the spin–orbit shift.", "charges_and_bond_orders": "Intrinsic charges and spin populations come from the DFT code's own form of intrinsic atomic orbitals, and bond orders are Wiberg–Mayer indices in similar orbitals.", "spin_orbit_coupling": "Only degenerate radicals' first-order lowering is counted, from their PBE0 orbitals, or for a free atom from the DFT code's built-in PBE atom."}, "check_against_measurements": "This reaction counts as unchecked, as the check had too few cases like it. On 25 measured binding enthalpies of neutral ligands (mostly CO on transition metals, and amines and ethers on group 13), ωB97M-V is off by a mean of 13 kJ/mol (12%), and misses the marks that were set beforehand.", "check_of_the_search": "Of 139 random reactions that were searched again, with 2.5 times the effort and other random starts, 0 of 263 species and 2 of 32 saddles came out over 4 kJ/mol lower. The largest fall in a barrier was 41 kJ/mol (13%). The reaction enthalpies moved by a mean of 0.1 kJ/mol (0.04%). That leaves out 1 whose repeat hadn't ended.", "products_less_reactants": {"enthalpy_at_298_K_kJ_per_mol": {"ωB97M-V": 35.1, "PBE0-D3(BJ)": 48.4, "r²SCAN-D4": 45.2, "ωB97M(2)": 36.1, "CCSD(T)": 33.9}, "agreement": "The 5 values agree on its sign. They span 14 kJ/mol, or 41% of ωB97M-V's.", "its_parts_kJ_per_mol": {"ωB97M-V electronic energy": 42.0, "spin–orbit shift": 0.0, "PBE0-D3(BJ) zero-point energy": -7.4, "heating to 298 K": 0.5}, "PBE0-D3(BJ)_entropy_at_298_K_J_per_mol_K": 132, "ωB97M-V_Gibbs_energy_at_1_bar_kJ_per_mol": {"298 K": -4, "500 K": -32, "700 K": -59}, "D3(BJ)_dispersion's_part_of_PBE0's_value_kJ_per_mol": 10.5}, "the_broken_bond_in_PBE0-D3(BJ)": {"ligand": "PH3", "distances_Å": {"Ge–P": 2.592}, "bond_order": 0.61, "relaxed_force_constant_N_per_m": 42, "ligand's_intrinsic_charge_e": 0.34, "ligand's_Bader_charge_e": 0.18, "electronic_energy_to_part_the_unrelaxed_fragments_kJ_per_mol": 69, "their_relaxation_afterwards_kJ_per_mol": {"the rest": -6, "the ligand": -8}}, "ceilings_on_the_rate": {"method": "A rough ceiling, as no path was searched: the equilibrium constant, times the rate at which the two products would rejoin if every collision of hard spheres 5 Å across did so, and at most kT/h. A barrier to rejoining, a change of spin or the need to line up makes the real rate lower, perhaps by powers of ten. It's the forward rate alone, in the high-pressure limit, so a small molecule at a reactor's pressure can be far slower, and a surface far faster. The rates aren't checked against measurements, and an error of 10 kJ/mol changes one 8-fold at 300 °C. The methods share their entropies, whose error can be tenfold too, and isn't in the spread.", "200 °C": {"log10_of_the_rate_per_s": {"ωB97M-V": 13.0, "PBE0-D3(BJ)": 11.5, "r²SCAN-D4": 11.9, "ωB97M(2)": 12.9, "CCSD(T)": 13.0}, "spread_across_methods_in_powers_of_ten": 1.5, "at the cap that kT/h sets": ["ωB97M-V", "CCSD(T)"]}, "300 °C": {"log10_of_the_rate_per_s": {"ωB97M-V": 13.1, "PBE0-D3(BJ)": 12.4, "r²SCAN-D4": 12.7, "ωB97M(2)": 13.1, "CCSD(T)": 13.1}, "spread_across_methods_in_powers_of_ten": 0.6, "at the cap that kT/h sets": ["ωB97M-V", "ωB97M(2)", "CCSD(T)"]}, "400 °C": {"log10_of_the_rate_per_s": {"ωB97M-V": 13.1, "PBE0-D3(BJ)": 13.1, "r²SCAN-D4": 13.1, "ωB97M(2)": 13.1, "CCSD(T)": 13.1}, "spread_across_methods_in_powers_of_ten": 0.1, "at the cap that kT/h sets": ["ωB97M-V", "r²SCAN-D4", "ωB97M(2)", "CCSD(T)"]}}, "species": [{"species": "GeCl2(PH3)", "name": "dichloro(phosphine)germanium", "formula": "H3Cl2GeP", "spin": "singlet", "starts_relaxed": {"by the learned potential": 40, "by DFT, until clearly higher": 4}, "in_PBE0-D3(BJ)": {"bonds_to_the_centre": [{"ligand": "Cl", "count": 2, "distances_Å": {"Ge–Cl": 2.247}, "bond_order": 0.85, "relaxed_force_constant_N_per_m": 143, "ligand's_intrinsic_charge_e": -0.39}, {"ligand": "PH3", "count": 1, "distances_Å": {"Ge–P": 2.592}, "bond_order": 0.61, "relaxed_force_constant_N_per_m": 42, "ligand's_intrinsic_charge_e": 0.34}], "angles_degrees": {"Cl–Ge–Cl": [100], "Cl–Ge–P": [84]}, "centre's_charge_e": {"intrinsic": 0.45, "Bader": 1.05}, "dipole_moment_D": 4.6, "highest_filled_level_eV": -7.28, "orbital_gap_eV": 5.82, "zero_point_energy_kJ_per_mol": 75.9, "entropy_at_298_K_J_per_mol_K": 373, "strongest_harmonic_infrared_bands_[cm⁻¹,km/mol]": [[185, 25], [339, 96], [358, 37], [963, 105], [2451, 33]], "atoms_Å": "Ge 0.000 0.000 0.000; Cl 0.067 -1.725 1.439; Cl 0.577 1.673 1.384; P 2.556 -0.389 -0.183; H 3.113 -0.457 1.105; H 3.085 -1.567 -0.750; H 3.411 0.561 -0.779"}}, {"species": "GeCl2", "name": "germanium dichloride", "formula": "Cl2Ge", "spin": "singlet", "spins_tried": ["singlet", "triplet"], "starts_relaxed": {"by the learned potential": 14, "by DFT, until clearly higher": 7}, "in_PBE0-D3(BJ)": {"bonds_to_the_centre": [{"ligand": "Cl", "count": 2, "distances_Å": {"Ge–Cl": 2.182}, "bond_order": 1.04, "relaxed_force_constant_N_per_m": 213, "ligand's_intrinsic_charge_e": -0.31}], "angles_degrees": {"Cl–Ge–Cl": [100]}, "centre's_charge_e": {"intrinsic": 0.61, "Bader": 1.14}, "dipole_moment_D": 2.1, "highest_filled_level_eV": -8.22, "orbital_gap_eV": 5.13, "zero_point_energy_kJ_per_mol": 5.6, "entropy_at_298_K_J_per_mol_K": 296, "strongest_harmonic_infrared_bands_[cm⁻¹,km/mol]": [[155, 2], [380, 124], [403, 49]], "atoms_Å": "Ge 0.000 0.000 0.000; Cl 1.237 0.302 -1.771; Cl 1.312 -1.291 1.171"}}, {"species": "PH3", "name": "phosphine", "formula": "H3P", "smiles": "P", "spin": "singlet"}], "run_times": ["search over shapes, conformers and spins, with the learned potential OrbMol-v2, 3 runs (3 to 7 atoms): 8 to 33 s each on 4 vCPUs (AMD EPYC).", "PBE0-D3(BJ) relaxations and vibrations, in the DFT code, 3 runs (3 to 7 atoms): 8 to 323 s each on 4 vCPUs (AMD EPYC).", "single points in four functionals, with PBE0's charges and bond orders, in the DFT code, 3 runs (3 to 7 atoms): 8 to 74 s each on 4 vCPUs (AMD EPYC).", "CCSD(T) in a triple-zeta basis, and MP2 in a quadruple-zeta one, in the DFT code (7 atoms): 36 s on 8 vCPUs (AMD EPYC).", "CCSD(T) in a triple-zeta basis, and MP2 in a quadruple-zeta one, in the DFT code, 2 runs (3 to 4 atoms): 4 to 6 s each on 4 vCPUs (AMD EPYC).", "PBE0-D3(BJ) single points of the two unrelaxed fragments, in the DFT code (3 atoms): 8 s on 4 vCPUs (AMD EPYC)."]}